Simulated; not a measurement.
{"formula": "ZnAl2Te2Se2", "space_group": "C2", "property": "orbital make-up of the electronic states", "method": {"name": "r²SCAN+rVV10, with Löwdin's projections of the states", "program": "our DFT code", "known_error": "In our tests on 61 crystals, our DFT code and VASP agreed within 0.05 eV on a centre and 1 point on a share nine times in ten, but another choice of orbitals often changes a share by 10 to 60% of itself, and typically moves a centre by 0.1 eV, or by 0.3 for an early metal's d and 0.7 for a metal's p."}, "notes": ["Our DFT code projects the states on free atoms' orbitals, made orthogonal by Löwdin's method, and our own script averages over energy, so counts and shares are approximate.", "A shell's centre is the mean energy of the middle 80% of its filled states, over all its element's atoms, and its marks are the means around their 10% and 90% points. Its count includes its share of the bonds, so a formally empty shell has one too.", "In our tests against measurement (in arXiv:1505.05245 and arXiv:2007.11150), r²SCAN put the d states of Zn and Cd 1.6 to 3.2 eV too high.", "Energies are from the valence-band top, and states are counted down to −17 eV. A shell may have gaps between its marks, so its centre is a mean and needn't be a level. Weight in a distant band can pull a mark far out, and the centre too.", "The shares of the highest filled and the lowest empty state are means over any states that are degenerate with them. Those within 0.3 eV can differ, since a flatter band nearby can outweigh that state.", "These states are calculated without spin–orbit coupling, which would split Se 4p and Te 5p.", "The remaining notes are on the crystal's structure and ground state.", "The gap in r²SCAN+rVV10 is typically 20 to 30% too narrow, by our tests.", "With spin–orbit coupling a gap in r²SCAN+rVV10 is usually too narrow, so it needn't be nearer the real one than the gap without."], "caution": "Some of these results are doubtful; see the notes after them.", "values": {"filled_shells": {"Zn 3d": {"electrons_per_atom": 10.0, "centre_eV": -6.78, "lower_mark_eV": -6.9, "upper_mark_eV": -6.6}, "Al 3p": {"electrons_per_atom": 1.7, "centre_eV": null, "lower_mark_eV": null, "upper_mark_eV": -1.6}, "Te 5s": {"electrons_per_atom": 1.7, "centre_eV": -10.81, "lower_mark_eV": -11.3, "upper_mark_eV": -6.4}, "Te 5p": {"electrons_per_atom": 4.5, "centre_eV": -2.2, "lower_mark_eV": -5.0, "upper_mark_eV": -0.5}, "Se 4p": {"electrons_per_atom": 4.7, "centre_eV": -2.83, "lower_mark_eV": -5.4, "upper_mark_eV": -1.0}}, "shares_within_0.3_eV_of_the_valence_band_top_percent": {"Te 5p": 81, "Se 4p": 9, "Al 3p": 4, "Te 5s": 3, "Zn 3d": 1, "the rest": 3}, "shares_within_0.3_eV_of_the_conduction_band_bottom_percent": {"Al 3p": 23, "Se 4p": 10, "Te 5p": 6, "Te 5s": 1, "the rest": 60}, "shares_of_the_highest_filled_state_percent": {"Te 5p": 75, "Se 4p": 17, "Al 3p": 3, "Te 5s": 2, "Zn 3d": 1, "the rest": 3}, "shares_of_the_lowest_empty_state_percent": {"Al 3p": 19, "Te 5p": 6, "Se 4p": 5, "the rest": 69}}, "structure": {"cell": {"a": 8.093, "b": 11.251, "c": 5.802, "beta": 133.95}, "sites": [["Zn", "2a", 0, 0, 0], ["Al", "2a", 0, 0.4973, 0], ["Al", "2b", 0, 0.2659, 0.5], ["Te", "4c", 0.229, 0.6386, 0.4951], ["Se", "4c", 0.2446, 0.3739, -0.0015]], "relaxed_in": "r²SCAN+rVV10", "starting_structure": "a calculated one from the Open Quantum Materials Database"}, "ground_state": {"method": "r²SCAN+rVV10", "program": "our DFT code", "energy_above_hull_meV_per_atom": 21, "magnetic_order": "none"}, "notes_on_the_results": {"notes": ["Part of Al 3p lies far down, among the s bands, which pull its lower mark down to −12.7 eV, and can pull its centre too, which comes out at −5.33 eV, so neither is given as a value.", "The rest of the states lies in shells that aren't named, such as most elements' outer s, or in no orbital, as between the atoms. At the conduction-band bottom it is so large that the named shells are a poor description. Most metals' empty p shells aren't projected on, so their neighbours' counts and shares take in part of that weight."]}, "run_times": {"this_property": ["Our DFT code, r²SCAN+rVV10 single point with density of states (7 atoms, 5×5×5 k-mesh, 11×11×11 k-mesh for the density of states): 30 s on 16 vCPUs (AMD EPYC)."]}}